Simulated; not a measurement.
{"formula": "Na2BaSnTe4", "space_group": "I-42m", "property": "electric field gradients and quadrupole couplings", "method": {"name": "r²SCAN+rVV10", "program": "dft", "known_error": "In our tests on 74 crystals, 83 quadrupole couplings of various elements lay typically 10% from the measured ones, and within 25% four times in five, though small ones can be far off."}, "notes": ["The gradients are for atoms at rest. Vzz is the tensor's principal value of largest size. A coupling is the size of eQVzz/h, for the isotope's tabulated quadrupole moment Q (Stone, IAEA, INDC(NDS)-0833, 2021).", "Spin–orbit coupling is left out, which can move the gradients at and beside Sn and Te. In our tests it moved some heavy elements' by next to nothing, and Bi's in Bi₂Se₃ by over half.", "The remaining notes are on the crystal's structure and ground state.", "Without spin–orbit coupling, a narrow gap in r²SCAN+rVV10 of a compound of Sb, Te, Hg or Tl can be too wide as well as too narrow."], "values": {"sites": {"Na": {"Vzz_1e21_V_per_m2": -0.52, "asymmetry": 0.31, "Vzz_axis": "at right angles to c", "isotope": "23Na", "quadrupole_coupling_size_MHz": 1.3, "highest_NQR_line_MHz": 0.662}, "Ba": {"Vzz_1e21_V_per_m2": -3.7, "asymmetry": 0.0, "isotope": "137Ba", "quadrupole_coupling_size_MHz": 21.1, "highest_NQR_line_MHz": 10.6}, "Sn": {"Vzz_1e21_V_per_m2": 1.54, "asymmetry": 0.0}, "Te": {"Vzz_1e21_V_per_m2": 50.9, "asymmetry": 0.12}}}, "structure": {"cell": {"a": 7.946, "c": 8.451}, "sites": [["Na", "4c", 0, 0.5, 0], ["Ba", "2a", 0, 0, 0], ["Sn", "2b", 0, 0, 0.5], ["Te", "8i", 0.205, 0.205, 0.3189]], "relaxed_in": "r²SCAN+rVV10", "starting_structure": "a calculated one, made by putting other elements into a structure from the Materials Project or the Crystallography Open Database and relaxing it with the learned potential PET-OMat"}, "ground_state": {"method": "r²SCAN+rVV10", "program": "dft", "energy_above_hull_meV_per_atom": 0, "magnetic_order": "none"}, "run_times": {"this_property": ["r²SCAN+rVV10 single point with electric field gradients (8 atoms, 192 k-points): 23 s on 4 vCPUs (Intel Xeon)."]}}